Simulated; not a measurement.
{"formula": "NaLi3Zn4F12", "space_group": "Im-3", "property": "relaxed structure and formation energy", "method": {"name": "r²SCAN", "program": "dft", "known_error": "On oxides and halides in our tests, it missed measured formation enthalpies by 0.07 eV per atom and volumes by 1% on average. Its competing phases and elements may have used any of our builds. Put on one zero, their energies agreed within 0.13 meV per atom in nine of ten, but about one magnetic run in fifty ended in another state."}, "notes": ["A learned potential took the relaxation's first steps, and DFT finished it. No distortion of lower symmetry was looked for, except any that an order of spins or orbitals brings, so the crystal may be unstable against one.", "The hull is built from a list of measured and predicted phases of these elements, in the same method. Most of those were relaxed by a learned potential and then loosely by DFT, which in a few left the potential's cell as it was.", "The formation energy is relative to bcc Na, bcc Li, hcp Zn and F₂ molecules.", "Our list of phases has no other structure of this formula, so none was compared.", "The gap of a halide in r²SCAN is typically 25 to 35% too narrow, by our tests."], "values": {"formation_energy_eV_per_atom": -2.776, "energy_above_hull_meV_per_atom": 34, "cohesive_energy_eV_per_atom": 3.89, "band_gap_eV": 4.81, "gap_is_direct": false, "least_direct_gap_eV": 4.87, "density_g_per_cm3": 4.11, "volume_Å3_per_atom": 10.76, "magnetic_order": "none", "dimensions_of_bonding": 3, "is_polar": false, "nearest_neighbours_Å": {"Li–F": 1.96, "Zn–F": 2.02, "Na–F": 2.69}, "neighbours": {"Na": "12 F at 2.69 Å [NaF₁₂ icosahedron]", "Li": "4 F at 1.96 Å [LiF₄ square, angles 85 to 95°]", "Zn": "6 F at 2.02 Å [ZnF₆ octahedron]", "F": "1 Li at 1.96 Å, 2 Zn at 2.02 Å and 1 Na at 2.69 Å"}, "shortest_distances_of_other_pairs_Å": {"Na–Zn": 3.27, "Li–Zn": 3.27, "Na–Li": 3.78, "Li–Li": 3.78, "Zn–Zn": 3.78}, "lowest_mixture_of_other_formulas": [{"formula": "ZnF2", "space_group": "P4_2/mnm", "share_of_atoms": 0.45, "formation_energy_eV_per_atom": -2.591, "structure_is_from": "the Materials Project"}, {"formula": "LiF", "space_group": "Fm-3m", "share_of_atoms": 0.3, "formation_energy_eV_per_atom": -3.171, "structure_is_from": "the Materials Project"}, {"formula": "NaZnF3", "space_group": "Pnma", "share_of_atoms": 0.25, "formation_energy_eV_per_atom": -2.77, "structure_is_from": "the Materials Project"}], "energy_above_that_mixture_meV_per_atom": 34}, "structure": {"cell": {"a": 7.551}, "sites": [["Na", "2a", 0, 0, 0], ["Li", "6b", 0, 0.5, 0.5], ["Zn", "8c", 0.25, 0.25, 0.25], ["F", "24g", 0, 0.1756, 0.3095]], "relaxed_in": "r²SCAN", "before_relaxation": {"source": "a calculated one from the Alexandria database", "space_group": "Im-3", "cell": {"a": 7.697}, "sites": [["Na", "2a", 0, 0, 0], ["Li", "6b", 0, 0.5, 0.5], ["Zn", "8c", 0.25, 0.25, 0.25], ["F", "24g", 0, 0.1758, 0.3093]]}}, "notes_on_the_results": {"notes": ["Through its 12 F, Na shares faces with 8 Zn, and edges with 6 Li. Through its 4 F, Li shares edges with 2 Na, and corners with 8 Zn. Through its 6 F, Zn shares faces with 2 Na, and corners with 6 Li and 6 Zn (Zn–F–Zn 138°).", "No moments survive from a start with parallel spins.", "The band gap is indirect, from H to Γ. The least direct gap lies at Γ."]}, "run_times": {"relaxation_and_ground_state": ["The learned potential PET-MAD, first guess at the structure, which DFT may not use (20 atoms): 14 s on 4 vCPUs (AMD EPYC).", "r²SCAN single point, 2 runs (20 atoms): 14 s (4×4×4 k-mesh, spin-polarised) and 14 s (6×6×6 k-mesh) on 4 vCPUs (Intel Xeon).", "r²SCAN relaxation (20 atoms, 4×4×4 k-mesh, 5 steps): 12 s on 4 vCPUs (Intel Xeon).", "r²SCAN single point with band energies, 2 runs (20 atoms, 4×4×4 k-mesh): 9 s (bands at 4 k-points) and 13 s (bands at 23 k-points) on 4 vCPUs (Intel Xeon).", "Together these used 5.1 vCPU-minutes."]}}